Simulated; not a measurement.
{"material": "amorphous SiO₂/largely crystalline HfO₂ with an oxide layer of 75% B and 25% In", "family": "dipole layers between amorphous silica and largely crystalline hafnia", "design": {"dopant": "B", "codopant": "In", "share": 25}, "added_cations_1e14_per_cm2": {"B": 5.44, "In": 1.81}, "method": "Learned potentials made this structure. NEP89 quenched the two films, and PET-MAD relaxed them, and then, with every mass set to 25 u, melted the middle of the stack at 5000 K, held it at 3200 K for 4.5 ps, cooled it to 1400 K in 9 ps and then to 100 K, and relaxed it. r²SCAN at 500 eV (PAW, Γ point, dipole correction) then relaxed it for up to 12 steps, towards 0.12 eV/Å. Atoms tagged 0 stayed where the potentials put them, and those tagged 2 moved as one body. The undoped stacks' and crystalline oxides' values were calculated beforehand in the DFT code, with the same PAW files. A threshold shift is the vacuum step of a blank, which is the same stack with a layer of HfO₂, less this stack's.", "check_against_measurements": "This method missed its check: for six elements, differences between mean shifts were 0.32 V off, where 0.25 was allowed and predicting no change gives 0.44. That supports a large change's direction, and not its size. The other quantities are unchecked. No measured shift was compared for B. No measured shift was compared for In.", "limits": "There is no silicon channel, gate metal or fixed charge, and the layer was put at the interface by hand. The potentials have no explicit long-range electrostatics. PET-MAD's energies favour large dipoles more than r²SCAN's do, so it probably exaggerates differences between layers. The slab's free faces can set its gap. The melt's height is fixed by an assumed volume for each oxide, which the added thickness mostly repeats.", "note": "This is one small glass. Its step scatters from glass to glass by 0.6 to 1.2 V, depending on the layer, so only the mean of many is a prediction. A state's shares are as the DFT code divides it among the atoms, and another division would give other shares.", "zero_of_the_shifts": "The blank only adds HfO₂ to HfO₂, which should shift nothing, yet its vacuum step lies 0.26 ± 0.05 V from that of the stack with no layer, for an unknown cause. So the zero of these shifts is unsure by about that much, and those from the blank were mostly more negative than the measured ones. This layer's mean shift is negative from the blank and positive from the stack with no layer, so the calculation doesn't show which way it moves a threshold.", "threshold_shift_of_all_cells_V": {"mean": -0.153, "standard_error": 0.076, "cells": 126, "mean_from_the_stack_with_no_layer": 0.111}, "r2SCAN": {"vacuum_step_hafnia_less_silica_eV": -1.027, "slab_gap_eV": 3.186, "highest_filled_state_shares": {"O": 0.94, "Si": 0.0, "Hf": 0.04, "B": 0.0, "In": 0.01}, "lowest_empty_state_shares": {"O": 0.49, "Si": 0.0, "Hf": 0.1, "B": 0.03, "In": 0.38}, "threshold_shift_V": 0.111, "largest_force_left_eV_per_angstrom": 0.874, "dopants": {"B": {"effective_coordination_number": 2.97, "oxygen_bond_angstrom": 1.372, "share_of_its_oxygens_on_Si": 0.39, "share_of_its_oxygens_on_Hf": 0.61}, "In": {"effective_coordination_number": 4.28, "oxygen_bond_angstrom": 2.116, "share_of_its_oxygens_on_Si": 0.1, "share_of_its_oxygens_on_Hf": 1.0}}, "Si_O_Si_bridges": 42, "oxygens_on_one_Si": 12, "O_O_bonds": 0}, "structure_from_the_learned_potentials": {"cell_angstrom": [10.5, 10.5, 29.0], "elements": "O O O O O O O O O O Si O O Si O Si O Si Si Si O O Si O Si Si O O O O O O O O O Si Si Si Si O O O O Si Si Si Si O O O O O O Si O Si Si Si O Si Si O O O Si O O O O O O O O O Hf O O Hf O O O O Hf Hf O Hf Hf O O O O O O O Hf Hf Hf O O O Hf O O O O Hf O O O O O Hf Hf O O O O Hf O O O Hf Hf O O Hf Hf O O O Hf O Hf O O Hf Hf O Hf O Hf O O O O O O O B B O B O O O O B B O O In In O B", "tags": "11111101011001100110110011000111111010000000110010101101010001010100000021221212222211112112111112211221111222121222221121212211222221111121221111111111111111111111", "positions_angstrom": [[2.079, 4.827, 11.965], [1.463, 9.229, 14.132], [9.512, 10.197, 10.959], [1.428, 0.544, 10.111], [10.092, 4.695, 10.918], [10.493, 4.344, 13.463], [4.453, 9.65, 6.898], [9.916, 0.544, 13.46], [8.537, 1.467, 6.45], [8.783, 6.925, 10.947], [1.669, 7.823, 13.416], [7.376, 3.233, 5.137], [0.946, 4.693, 7.139], [3.488, 4.392, 11.268], [5.628, 0.234, 10.788], [6.876, 3.673, 9.06], [5.668, 2.308, 6.662], [5.833, 0.165, 12.422], [1.804, 2.122, 10.405], [7.638, 4.477, 6.178], [7.554, 4.691, 10.12], [6.982, 2.116, 9.534], [7.037, 1.801, 5.922], [3.736, 7.984, 8.957], [4.566, 3.43, 16.751], [10.472, 10.335, 9.676], [4.227, 7.091, 6.551], [0.634, 2.072, 6.73], [2.06, 8.692, 7.032], [8.771, 8.705, 12.948], [3.73, 5.473, 10.059], [3.152, 7.655, 12.77], [7.432, 0.385, 12.602], [0.82, 2.555, 11.633], [0.552, 7.524, 12.248], [10.15, 5.696, 7.162], [9.436, 7.351, 12.376], [1.544, 3.213, 7.468], [5.978, 0.838, 9.309], [6.539, 0.26, 5.545], [0.088, 8.867, 8.864], [5.784, 6.479, 8.527], [7.687, 3.846, 7.676], [4.573, 2.698, 7.788], [4.759, 7.721, 12.538], [4.608, 6.786, 9.642], [0.469, 8.68, 7.282], [9.09, 5.178, 6.037], [5.188, 7.413, 11.003], [5.279, 3.87, 8.702], [5.446, 6.524, 13.414], [10.352, 9.984, 6.506], [3.262, 2.804, 10.842], [8.922, 10.267, 12.485], [9.738, 0.863, 8.637], [0.616, 4.124, 12.009], [5.798, 6.813, 6.92], [8.965, 5.528, 10.143], [4.536, 1.378, 8.744], [9.944, 0.983, 7.036], [3.575, 8.362, 7.368], [9.046, 6.243, 13.493], [6.461, 5.6, 6.091], [1.307, 6.725, 14.598], [6.073, 9.755, 6.761], [5.078, 1.263, 13.384], [9.519, 5.755, 8.656], [6.605, 8.215, 6.609], [3.15, 3.108, 7.127], [6.627, 10.364, 8.177], [1.504, 2.949, 9.056], [10.481, 7.232, 6.765], [4.694, 1.257, 22.046], [8.678, 7.95, 18.45], [1.192, 7.978, 23.436], [1.189, 9.232, 21.852], [9.822, 2.622, 19.626], [6.44, 5.394, 22.335], [10.493, 0.023, 16.492], [1.194, 6.507, 22.048], [6.44, 4.019, 23.805], [8.188, 9.234, 21.853], [9.941, 5.395, 22.335], [4.693, 2.727, 23.437], [4.762, 2.163, 17.815], [10.494, 0.819, 18.526], [8.104, 9.412, 19.805], [9.885, 5.228, 20.139], [8.191, 6.51, 22.045], [8.216, 5.107, 18.015], [1.302, 2.294, 18.158], [1.194, 3.981, 21.856], [6.572, 7.958, 19.876], [6.382, 0.006, 20.169], [4.58, 2.01, 19.938], [2.745, 6.374, 18.483], [1.189, 3.711, 19.742], [2.943, 1.579, 23.863], [2.941, 4.02, 23.814], [2.188, 7.2, 16.73], [6.722, 1.108, 17.608], [9.936, 1.58, 23.863], [2.943, 6.83, 23.863], [6.638, 5.192, 20.157], [9.787, 10.414, 20.273], [6.56, 6.438, 18.537], [10.321, 7.286, 16.428], [6.441, 9.27, 23.811], [8.192, 1.262, 22.037], [4.691, 6.509, 22.044], [2.896, 8.253, 19.544], [9.939, 0.144, 22.336], [8.159, 3.816, 19.759], [6.44, 6.828, 23.862], [9.941, 6.83, 23.861], [4.697, 9.233, 21.85], [4.688, 3.982, 21.854], [2.941, 0.144, 22.335], [2.553, 5.299, 20.128], [7.396, 2.273, 16.233], [1.19, 1.257, 22.052], [4.798, 9.002, 19.66], [4.693, 7.978, 23.435], [0.842, 7.502, 19.124], [2.942, 9.271, 23.804], [8.191, 2.728, 23.432], [7.338, 4.137, 15.66], [3.76, 0.239, 19.937], [8.191, 3.986, 21.85], [6.446, 1.577, 23.86], [8.19, 7.979, 23.436], [9.94, 4.022, 23.807], [6.444, 0.142, 22.335], [4.653, 6.881, 18.578], [0.564, 2.465, 15.234], [0.94, 0.612, 14.708], [9.914, 6.307, 18.368], [2.888, 2.748, 20.156], [1.191, 2.73, 23.44], [3.274, 4.35, 17.097], [2.942, 5.392, 22.34], [9.936, 9.272, 23.808], [0.939, 4.998, 17.984], [6.813, 2.426, 19.235], [4.728, 4.494, 12.312], [4.556, 2.699, 15.283], [6.592, 7.638, 16.816], [8.436, 0.243, 18.214], [1.14, 7.127, 15.903], [4.151, 1.664, 14.355], [2.921, 1.155, 14.458], [5.537, 5.161, 13.216], [6.444, 4.465, 13.968], [5.346, 9.182, 12.916], [9.164, 4.802, 15.338], [7.193, 9.833, 16.119], [9.601, 5.152, 14.092], [6.373, 8.957, 16.823], [1.3, 9.871, 18.821], [5.553, 9.678, 17.728], [9.089, 9.007, 16.491], [1.447, 3.592, 16.494], [5.799, 4.524, 16.924], [1.6, 8.657, 19.248]]}, "structure_after_r2SCAN": {"cell_angstrom": [10.5, 10.5, 29.0], "elements": "O O O O O O O O O O Si O O Si O Si O Si Si Si O O Si O Si Si O O O O O O O O O Si Si Si Si O O O O Si Si Si Si O O O O O O Si O Si Si Si O Si Si O O O Si O O O O O O O O O Hf O O Hf O O O O Hf Hf O Hf Hf O O O O O O O Hf Hf Hf O O O Hf O O O O Hf O O O O O Hf Hf O O O O Hf O O O Hf Hf O O Hf Hf O O O Hf O Hf O O Hf Hf O Hf O Hf O O O O O O O B B O B O O O O B B O O In In O B", "tags": "11111101011001100110110011000111111010000000110010101101010001010100000021221212222211112112111112211221111222121222221121212211222221111121221111111111111111111111", "positions_angstrom": [[2.169, 4.794, 11.946], [1.78, 9.52, 13.403], [9.388, 10.134, 10.855], [1.386, 0.533, 10.132], [10.136, 4.72, 10.942], [10.665, 4.387, 13.485], [4.453, 9.65, 6.898], [9.77, 0.631, 13.244], [8.537, 1.467, 6.45], [8.726, 6.891, 10.936], [1.813, 7.984, 12.962], [7.376, 3.233, 5.137], [0.946, 4.693, 7.139], [3.567, 4.336, 11.252], [5.588, 0.098, 10.7], [6.876, 3.673, 9.06], [5.668, 2.308, 6.662], [5.74, 0.011, 12.319], [1.807, 2.107, 10.397], [7.638, 4.477, 6.178], [7.586, 4.648, 10.133], [6.965, 2.117, 9.56], [7.037, 1.801, 5.922], [3.736, 7.984, 8.957], [4.803, 2.98, 16.55], [10.445, 10.32, 9.662], [4.227, 7.091, 6.551], [0.634, 2.072, 6.73], [2.06, 8.692, 7.032], [8.824, 8.698, 12.93], [3.787, 5.465, 10.084], [3.238, 7.559, 12.308], [7.315, 0.323, 12.533], [0.859, 2.557, 11.65], [0.575, 7.619, 11.933], [10.15, 5.696, 7.162], [9.5, 7.378, 12.272], [1.544, 3.213, 7.468], [5.978, 0.838, 9.309], [6.539, 0.26, 5.545], [0.088, 8.867, 8.864], [5.784, 6.479, 8.527], [7.687, 3.846, 7.676], [4.573, 2.698, 7.788], [4.865, 7.582, 12.417], [4.63, 6.785, 9.629], [0.469, 8.68, 7.282], [9.09, 5.178, 6.037], [5.419, 7.343, 10.915], [5.279, 3.87, 8.702], [5.443, 6.387, 13.357], [10.352, 9.984, 6.506], [3.284, 2.761, 10.804], [8.806, 10.238, 12.367], [9.738, 0.863, 8.637], [0.695, 4.137, 11.996], [5.798, 6.813, 6.92], [8.98, 5.504, 10.144], [4.536, 1.378, 8.744], [9.944, 0.983, 7.036], [3.575, 8.362, 7.368], [9.241, 6.308, 13.469], [6.461, 5.6, 6.091], [1.478, 7.044, 14.232], [6.073, 9.755, 6.761], [4.77, 1.016, 13.136], [9.519, 5.755, 8.656], [6.605, 8.215, 6.609], [3.15, 3.108, 7.127], [6.627, 10.364, 8.177], [1.504, 2.949, 9.056], [10.481, 7.232, 6.765], [4.859, 0.524, 21.599], [8.755, 7.199, 18.041], [1.357, 7.245, 22.988], [1.354, 8.499, 21.405], [10.002, 1.93, 19.172], [6.606, 4.661, 21.888], [10.577, -0.518, 16.003], [1.359, 5.774, 21.601], [6.605, 3.286, 23.358], [8.353, 8.501, 21.406], [10.106, 4.662, 21.888], [4.859, 1.994, 22.99], [4.946, 1.613, 17.452], [10.654, 0.164, 18.075], [8.255, 8.723, 19.363], [10.04, 4.536, 19.674], [8.356, 5.777, 21.598], [8.367, 4.394, 17.592], [1.5, 1.621, 17.7], [1.36, 3.248, 21.408], [6.702, 7.31, 19.52], [6.546, -0.67, 19.737], [4.729, 1.335, 19.571], [2.902, 5.737, 18.132], [1.356, 3.034, 19.29], [3.108, 0.846, 23.416], [3.106, 3.287, 23.367], [2.434, 6.58, 16.36], [6.878, 0.501, 17.187], [10.102, 0.847, 23.416], [3.109, 6.098, 23.416], [6.814, 4.51, 19.728], [9.939, 9.737, 19.818], [6.727, 5.816, 18.158], [10.593, 6.928, 16.157], [6.606, 8.538, 23.364], [8.357, 0.529, 21.59], [4.857, 5.776, 21.597], [3.012, 7.618, 19.17], [10.104, -0.589, 21.889], [8.345, 3.136, 19.331], [6.605, 6.095, 23.415], [10.107, 6.097, 23.414], [4.863, 8.5, 21.403], [4.854, 3.249, 21.407], [3.106, -0.588, 21.888], [2.754, 4.589, 19.723], [7.573, 1.796, 15.935], [1.356, 0.524, 21.605], [4.933, 8.333, 19.228], [4.858, 7.245, 22.988], [0.981, 6.792, 18.76], [3.107, 8.538, 23.357], [8.357, 1.995, 22.984], [7.567, 3.724, 15.512], [3.896, -0.43, 19.521], [8.357, 3.253, 21.402], [6.611, 0.844, 23.413], [8.356, 7.246, 22.989], [10.105, 3.289, 23.36], [6.609, -0.591, 21.888], [4.818, 6.298, 18.208], [0.208, 2.242, 15.189], [0.796, 0.541, 14.409], [10.078, 5.634, 17.858], [3.029, 2.041, 19.75], [1.357, 1.997, 22.992], [3.486, 3.843, 16.86], [3.108, 4.659, 21.893], [10.102, 8.538, 23.361], [1.136, 4.37, 17.579], [7.015, 1.727, 18.846], [4.82, 4.333, 12.289], [4.875, 2.43, 15.019], [6.719, 7.047, 16.413], [8.585, -0.467, 17.739], [1.386, 6.892, 15.592], [4.114, 1.618, 14.178], [2.774, 1.517, 14.453], [5.632, 5.025, 13.189], [6.587, 4.371, 13.917], [5.397, 9.029, 12.886], [9.218, 4.804, 15.261], [7.257, 9.254, 15.668], [9.729, 5.18, 14.06], [6.466, 8.361, 16.402], [1.383, 9.145, 18.305], [5.661, 9.076, 17.315], [9.142, 8.433, 16.015], [1.77, 2.985, 16.077], [6.008, 4.061, 16.775], [1.709, 7.974, 18.838]]}, "run_times": ["melt and quench of 2 cells with the learned potential PET-MAD, 64 runs (164 atoms): 2,029 to 5,369 s each on 4 vCPUs (AMD EPYC, Intel Xeon).", "r²SCAN relaxation, 127 runs (164 atoms): 110 to 740 s each on 16 vCPUs (AMD EPYC, Intel Xeon).", "HSE06 single point, 4 runs (164 atoms): 589 to 679 s each on 16 vCPUs (AMD EPYC)."]}